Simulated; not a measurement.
{"series": "Loss of OMe from M(NEtMe)(OMe)3 as a radical, in the gas", "what_changes": "the central atom, M", "about": "These values are gathered from the members' own records, and the series may have further members that aren't given here. A pair of members is compared in the methods that have both. The methods disagree on it if two put it in opposite orders, each by more than any stated margin, and it's otherwise too close to tell if one is within that margin. Signs are counted likewise. A percentage is null where the mean size is within the margin. Agreement between methods doesn't show that they're right.", "quantities": [{"quantity": "the reaction's enthalpy at 298 K, in kJ/mol", "methods_and_checks": [{"for": ["Ti(NEtMe)(OMe)3", "Zr(NEtMe)(OMe)3", "Hf(NEtMe)(OMe)3"], "about": "Single points, in Gaussian bases, on PBE0-D3(BJ) structures, with shared vibrational and spin–orbit terms. CCSD(T) is in a triple-zeta basis, with MP2's correction to quadruple zeta. A member may never have been made. The check that follows covers only the members that are marked as within it. On 30 measured transition metals' bond enthalpies (nearly all to F, Cl or methyl, and none of them to Zr or Hf), ωB97M-V is off by a mean of 18 kJ/mol (4.8%), and passes the marks that were set beforehand."}, {"for": ["Si(NEtMe)(OMe)3"], "about": "Single points, in Gaussian bases, on PBE0-D3(BJ) structures, with shared vibrational and spin–orbit terms. CCSD(T) is in a triple-zeta basis, with MP2's correction to quadruple zeta. A member may never have been made. The check that follows covers only the members that are marked as within it. On 36 measured main-group bond enthalpies (nearly all to H, halogens or alkyls, and none of them to Ga or In), ωB97M-V is off by a mean of 10 kJ/mol (3.1%), and passes the marks that were set beforehand."}], "members": [{"member": "Ti(NEtMe)(OMe)3", "note": "ωB97M-V's reaction energy is 30 kJ/mol below CCSD(T)'s 422 (both electronic), so the main value is unsure.", "ωB97M-V": 378.5, "PBE0-D3(BJ)": 378.0, "r²SCAN-D4": 396.4, "ωB97M(2)": 400.0, "CCSD(T)": 408.1}, {"member": "Zr(NEtMe)(OMe)3", "ωB97M-V": 465.0, "PBE0-D3(BJ)": 446.0, "r²SCAN-D4": 440.9, "ωB97M(2)": 467.6, "CCSD(T)": 471.3}, {"member": "Hf(NEtMe)(OMe)3", "ωB97M-V": 484.6, "PBE0-D3(BJ)": 463.1, "r²SCAN-D4": 459.2, "ωB97M(2)": 486.8, "CCSD(T)": 496.7}, {"member": "Si(NEtMe)(OMe)3", "ωB97M-V": 514.1, "PBE0-D3(BJ)": 480.4, "r²SCAN-D4": 473.5, "ωB97M(2)": 513.2, "CCSD(T)": 517.9}], "agreement": {"margin": 4.0, "all methods": {"on_each_member's_sign": {"agree": 4, "disagree": 0}, "on_each_pair's_order": {"agree": 6, "disagree": 0}}, "PBE0-D3(BJ) against ωB97M-V": {"on_each_member's_sign": {"agree": 4, "disagree": 0}, "on_each_pair's_order": {"agree": 6, "disagree": 0}, "mean_difference": -18.7, "mean_absolute_difference_as_percent_of_the_mean_size": 4.1, "mean_absolute_difference_in_changes_between_members_as_percent_of_their_mean_size": 23.9}, "r²SCAN-D4 against ωB97M-V": {"on_each_member's_sign": {"agree": 4, "disagree": 0}, "on_each_pair's_order": {"agree": 6, "disagree": 0}, "mean_difference": -18.1, "mean_absolute_difference_as_percent_of_the_mean_size": 5.9, "mean_absolute_difference_in_changes_between_members_as_percent_of_their_mean_size": 41.5}, "ωB97M(2) against ωB97M-V": {"on_each_member's_sign": {"agree": 4, "disagree": 0}, "on_each_pair's_order": {"agree": 6, "disagree": 0}, "mean_difference": 6.35, "mean_absolute_difference_as_percent_of_the_mean_size": 1.5, "mean_absolute_difference_in_changes_between_members_as_percent_of_their_mean_size": 15.9}, "CCSD(T) against ωB97M-V": {"on_each_member's_sign": {"agree": 4, "disagree": 0}, "on_each_pair's_order": {"agree": 6, "disagree": 0}, "mean_difference": 12.9, "mean_absolute_difference_as_percent_of_the_mean_size": 2.8, "mean_absolute_difference_in_changes_between_members_as_percent_of_their_mean_size": 19.5}}}, {"quantity": "the length of the bond that breaks, in Å", "methods_and_checks": ["Relaxed in PBE0-D3(BJ), in the DFT code. On 33 measured gas-phase bond lengths, PBE0-D3(BJ) is off by a mean of 0.009 Å (0.5%), and passes the marks that were set beforehand."], "members": [{"member": "Ti(NEtMe)(OMe)3", "PBE0-D3(BJ)": 1.802}, {"member": "Zr(NEtMe)(OMe)3", "PBE0-D3(BJ)": 1.932}, {"member": "Hf(NEtMe)(OMe)3", "PBE0-D3(BJ)": 1.92}, {"member": "Si(NEtMe)(OMe)3", "PBE0-D3(BJ)": 1.637}]}]}